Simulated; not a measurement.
{"material": "PbZrO₃/SrHf₀.₅Ge₀.₅O₃ on PrScO₃(001)", "family": "junctions of perovskite oxides", "design": {"substrate": "PrScO3", "face": "001", "first": "PbZrO3", "second": "SrHf0.5Ge0.5O3"}, "junction": "PbZrO₃/SrHf₀.₅Ge₀.₅O₃ on PrScO₃(001)", "structure": "perovskite", "substrate": "PrScO₃", "face": "(001)", "method": {"program": "dft", "version": "0.2.0 for most permittivities and relaxations of superlattices", "settings": "PAW at 520 eV. Each layer is relaxed in r²SCAN as a strained bulk crystal. Its band edges are those of a dielectric-dependent hybrid, which is PBE0 with its share of exact exchange set once to the inverse of the layer's electronic permittivity in r²SCAN. r²SCAN adds the shifts from a finer k-mesh and from spin–orbit coupling. The potentials at the atoms of an r²SCAN superlattice line up the two layers, whose middles are held while the interfaces relax, and the barriers are the mean of its two interfaces'."}, "check_against_measurements": {"summary": "The barrier for holes was compared with five measured junctions (Schafranek et al., 2011; Treske et al., 2015; Baniecki et al., 2017; Kim et al., 2019; Hoffmann et al., 2026), which are too few for a verdict. Two of the five are photoemission values that their authors think 0.3 and 0.4 eV too small, and two more junctions were left out since laboratories disagree. Its mean error was 0.58 eV in a value, more than the measured values' mean size of 0.34 eV, and 0.43 eV in a change between two junctions, which beats predicting no change (0.73 eV) only through one of the five. Two barriers calculated as 1.1 eV were measured as 0.16 and 0.30 eV, and one calculated as −0.54 eV as 0.15 eV. HSE06, which hadn't been chosen beforehand, did better on the same five, with 0.37 eV in a value and 0.16 eV in a change. The barrier for electrons did worse than predicting no change, with a mean error of 1.2 eV on six junctions, whose values were derived from valence offsets and gaps, or from tunnelling fits that their authors call underestimates (Kim et al., 2017 and 2019; Cho et al., 2021). Alloys and the gaps are unchecked.", "properties": {"barrier for holes": {"bar": "missed, with too few cases, an error in a change of 0.43 eV, against a bar of 0.35 and 0.73 for predicting no change, and an error in a value of 0.58 eV, against a bar of 0.17", "least_change_taken_as_resolved": "0.75 eV"}}, "failed": {"barrier for electrons": "an error in a change of 0.83 eV, against a bar of 0.13 and 0.27 for predicting no change"}}, "warnings": "An alloy is one small ordered cell, the interfaces are undoped, and the atoms don't vibrate. Whether a layer could be grown, or would relax its strain, separate or take another structure, is untested. Each bulk layer keeps a centre of inversion, so a ferroelectric is calculated unpolarised. The superlattice's free planes can polarise. In five junctions with a titanate, barring their moves in the plane changed the r²SCAN line-up by up to 0.05 eV. Relaxed in the DFT code's r²SCAN, eleven alloys' lattice constants lay from 0.1% below to 0.8% above the interpolated ones, so an alloy's strains can be out by that much. Two B cations in equal amounts are in rock-salt order, whose gap may be far from a random alloy's. The layers share an AO plane at one interface and a BO₂ plane at the other, and the barriers are the mean of the two. Those planes leave no charge even where the cations' valences differ, so any electron gas is left out.", "definitions": "The barrier for electrons is the second layer's conduction edge less the first's, and that for holes is the first's valence edge less the second's. Of the four methods, the last is the result, and the only one that the check against measurements speaks of. The substrate only sets the lattice in the plane. Strain is positive under tension, against a lattice that in an alloy is interpolated linearly between calculated ones.", "barriers_from_the_first_layer_into_the_second_eV": {"r²SCAN": {"electrons": 1.351, "holes": 0.492}, "HSE06": {"electrons": 1.599, "holes": 0.818}, "dielectric-dependent hybrid": {"electrons": 1.831, "holes": 1.194}, "that hybrid with spin–orbit coupling": {"electrons": 2.183, "holes": 1.186}}, "calculated_alignment": "straddling (type I)", "layers": [{"material": "PbZrO₃", "is_an_ordered_model_of_an_alloy": false, "strains_along_the_cell_vectors_in_the_plane_percent": [-2.36, -2.36], "principal_strains_in_the_plane_percent": [-2.36, -2.36], "strain_along_the_growth_percent": 2.26, "mean_bonds_A": {"Zr–O": 2.095}, "mean_B_O_B_angles_degrees": {"in the plane": 153.8, "across the plane": 161.7}, "electronic_permittivity_r2scan": 5.95, "share_of_exact_exchange": 0.168, "orbitals_of_the_edges_r2scan": {"valence": {"O 2p": 0.754, "Pb 6s": 0.237}, "conduction": {"O 2s": 0.146, "O 2p": 0.086, "Zr 4s": 0.011, "Zr 5s": 0.011, "Zr 4d": 0.055, "Pb 6p": 0.689}}, "gap_eV": {"r²SCAN": 3.033, "HSE06": 3.592, "dielectric-dependent hybrid": 3.719, "that hybrid with spin–orbit coupling": 3.365}, "structure_before_relaxing_A": {"symbols": ["O", "O", "O", "O", "O", "O", "O", "O", "O", "O", "O", "O", "Zr", "Zr", "Zr", "Zr", "Pb", "Pb", "Pb", "Pb"], "cell": [[5.708, 0.0, 0.0], [0.0, 5.708, 0.0], [0.0, 0.0, 8.386347]], "positions": [[1.2843, 1.5697, -0.209671], [4.1383, 1.2843, 0.209671], [1.5697, 4.4237, -0.209671], [4.4237, 4.1383, 0.209671], [0.285383, 0.0, 2.096587], [2.568617, 2.854, 2.096587], [1.2843, 1.5697, 4.402845], [4.1383, 1.2843, 3.983502], [1.5697, 4.4237, 4.402845], [4.4237, 4.1383, 3.983502], [-0.285383, 0.0, 6.289761], [3.139383, 2.854, 6.289761], [0.0, 0.0, 0.0], [2.854, 2.854, 0.0], [0.0, 0.0, 4.193174], [2.854, 2.854, 4.193174], [2.854, 0.0, 2.096587], [0.0, 2.854, 2.096587], [2.854, 0.0, 6.289761], [0.0, 2.854, 6.289761]]}, "structure_after_relaxing_A": {"symbols": ["O", "O", "O", "O", "O", "O", "O", "O", "O", "O", "O", "O", "Zr", "Zr", "Zr", "Zr", "Pb", "Pb", "Pb", "Pb"], "cell": [[5.708, 0.0, 0.0], [0.0, 5.708, 0.0], [0.0, 0.0, 8.453505]], "positions": [[1.137531, 1.714805, 8.220663], [3.991531, 1.139195, 0.232841], [1.716469, 4.568805, 8.220663], [4.570469, 3.993195, 0.232841], [0.337123, 0.049406, 2.113376], [2.516877, 2.903406, 2.113376], [1.137531, 1.714805, 4.459594], [3.991531, 1.139195, 3.993911], [1.716469, 4.568805, 4.459594], [4.570469, 3.993195, 3.993911], [5.370877, -0.049406, 6.340128], [3.191123, 2.804594, 6.340128], [0.0, -0.0, -0.0], [2.854, 2.854, -0.0], [0.0, -0.0, 4.226752], [2.854, 2.854, 4.226752], [2.835691, -0.102334, 2.113376], [0.018309, 2.751666, 2.113376], [2.872309, 0.102334, 6.340128], [-0.018309, 2.956334, 6.340128]]}}, {"material": "SrHf₀.₅Ge₀.₅O₃", "is_an_ordered_model_of_an_alloy": true, "strains_along_the_cell_vectors_in_the_plane_percent": [2.31, 2.31], "principal_strains_in_the_plane_percent": [2.31, 2.31], "strain_along_the_growth_percent": -1.48, "mean_bonds_A": {"Hf–O": 2.079, "Ge–O": 1.92}, "mean_B_O_B_angles_degrees": {"in the plane": 172.5, "across the plane": 168.5}, "electronic_permittivity_r2scan": 4.04, "share_of_exact_exchange": 0.248, "orbitals_of_the_edges_r2scan": {"valence": {"O 2p": 0.999}, "conduction": {"O 2s": 0.173, "O 2p": 0.135, "Hf 6s": 0.026, "Hf 5d": 0.31, "Ge 4s": 0.353}}, "gap_eV": {"r²SCAN": 4.876, "HSE06": 6.01, "dielectric-dependent hybrid": 6.744, "that hybrid with spin–orbit coupling": 6.734}, "structure_before_relaxing_A": {"symbols": ["O", "O", "O", "O", "O", "O", "O", "O", "O", "O", "O", "O", "Hf", "Ge", "Ge", "Hf", "Sr", "Sr", "Sr", "Sr"], "cell": [[5.708, 0.0, 0.0], [0.0, 5.708, 0.0], [0.0, 0.0, 7.782524]], "positions": [[1.2843, 1.5697, -0.194561], [4.1383, 1.2843, 0.194561], [1.5697, 4.4237, -0.194561], [4.4237, 4.1383, 0.194561], [0.285404, 0.0, 1.945631], [2.568596, 2.854, 1.945631], [1.2843, 1.5697, 4.085822], [4.1383, 1.2843, 3.696701], [1.5697, 4.4237, 4.085822], [4.4237, 4.1383, 3.696701], [-0.285404, 0.0, 5.836893], [3.139404, 2.854, 5.836893], [0.0, 0.0, 0.0], [2.854, 2.854, 0.0], [0.0, 0.0, 3.891262], [2.854, 2.854, 3.891262], [2.854, 0.0, 1.945631], [0.0, 2.854, 1.945631], [2.854, 0.0, 5.836893], [0.0, 2.854, 5.836893]]}, "structure_after_relaxing_A": {"symbols": ["O", "O", "O", "O", "O", "O", "O", "O", "O", "O", "O", "O", "Hf", "Ge", "Ge", "Hf", "Sr", "Sr", "Sr", "Sr"], "cell": [[5.708, 0.0, 0.0], [0.0, 5.708, 0.0], [0.013241, 0.0, 7.773329]], "positions": [[1.492708, 1.477936, 7.640625], [4.22826, 1.477662, 0.132706], [1.492981, 4.230338, 7.640623], [4.228532, 4.230064, 0.132703], [0.199562, 3.7e-05, 2.035557], [2.661059, 2.854037, 1.851108], [1.38088, 1.376338, 4.019371], [4.340088, 1.376064, 3.753961], [1.381153, 4.331936, 4.019368], [4.340361, 4.331662, 3.753958], [5.521679, -3.7e-05, 5.737772], [3.060182, 2.853963, 5.922221], [-0.0, -0.0, -0.0], [2.854, 2.854, -0.0], [0.00662, -0.0, 3.886664], [2.86062, 2.854, 3.886664], [2.853584, -7.6e-05, 1.942876], [0.007036, 2.853924, 1.943788], [2.867657, 7.6e-05, 5.830453], [0.006205, 2.854076, 5.829541]]}}], "superlattice": {"thicknesses_A": {"PbZrO₃": 23.2, "SrHf₀.₅Ge₀.₅O₃": 25.3}, "atoms_held": [1, 3, 6, 8, 11, 14, 17, 20, 23, 26, 29, 31, 34, 36, 39, 42, 45, 48, 51, 53, 56, 59, 63, 66, 70, 73, 76, 79, 82, 85, 89, 92, 95, 98, 102, 105, 108, 111, 115, 118], "structure_before_relaxing_A": {"symbols": ["O", "O", "O", "O", "O", "O", "O", "O", "O", "O", "O", "O", "O", "O", "O", "O", "O", "O", "O", "O", "O", "O", "O", "O", "O", "O", "O", "O", "O", "O", "O", "O", "O", "Zr", "Zr", "Zr", "Zr", "Zr", "Zr", "Zr", "Zr", "Zr", "Zr", "Zr", "Pb", "Pb", "Pb", "Pb", "Pb", "Pb", "Pb", "Pb", "Pb", "Pb", "Pb", "O", "O", "O", "O", "O", "O", "O", "O", "O", "O", "O", "O", "O", "O", "O", "O", "O", "O", "O", "O", "O", "O", "O", "O", "O", "O", "O", "O", "O", "O", "O", "O", "O", "O", "O", "O", "O", "O", "O", "Hf", "Hf", "Hf", "Ge", "Ge", "Ge", "Ge", "Ge", "Ge", "Ge", "Hf", "Hf", "Hf", "Sr", "Sr", "Sr", "Sr", "Sr", "Sr", "Sr", "Sr", "Sr", "Sr", "Sr", "Sr", "Sr"], "cell": [[5.708, 0.0, 0.0], [0.0, 5.708, 0.0], [0.043033, 0.0, 48.510458]], "positions": [[1.180564, 1.714805, 48.277616], [1.137531, 1.714805, 8.220663], [1.137531, 1.714805, 16.674168], [3.991531, 1.139195, 8.686346], [3.991531, 1.139195, 17.139851], [1.759502, 4.568805, 48.277616], [1.716469, 4.568805, 8.220663], [1.716469, 4.568805, 16.674168], [4.570469, 3.993195, 8.686346], [4.570469, 3.993195, 17.139851], [0.337123, 0.049406, 2.113376], [0.337123, 0.049406, 10.566881], [0.337123, 0.049406, 19.020386], [2.516877, 2.903406, 2.113376], [2.516877, 2.903406, 10.566881], [2.516877, 2.903406, 19.020386], [1.137531, 1.714805, 4.459594], [1.137531, 1.714805, 12.913099], [1.137531, 1.714805, 21.366604], [3.991531, 1.139195, 3.993911], [3.991531, 1.139195, 12.447416], [3.991531, 1.139195, 20.900921], [1.716469, 4.568805, 4.459594], [1.716469, 4.568805, 12.913099], [1.716469, 4.568805, 21.366604], [4.570469, 3.993195, 3.993911], [4.570469, 3.993195, 12.447416], [4.570469, 3.993195, 20.900921], [5.370877, 5.658594, 6.340128], [5.370877, 5.658594, 14.793633], [3.191123, 2.804594, 6.340128], [3.191123, 2.804594, 14.793633], [3.191123, 2.804594, 23.247138], [0.0, 0.0, 0.0], [5.708, 0.0, 8.453505], [5.708, 0.0, 16.90701], [2.854, 2.854, 8.453505], [2.854, 2.854, 16.90701], [5.708, 0.0, 4.226752], [5.708, 0.0, 12.680257], [5.708, 0.0, 21.133762], [2.854, 2.854, 4.226752], [2.854, 2.854, 12.680257], [2.854, 2.854, 21.133762], [2.835691, 5.605666, 2.113376], [2.835691, 5.605666, 10.566881], [2.835691, 5.605666, 19.020386], [0.018309, 2.751666, 2.113376], [0.018309, 2.751666, 10.566881], [0.018309, 2.751666, 19.020386], [2.872309, 0.102334, 6.340128], [2.872309, 0.102334, 14.793633], [5.689691, 2.956334, 6.340128], [5.689691, 2.956334, 14.793633], [5.689691, 2.956334, 23.247138], [1.482777, 1.477936, 25.057767], [1.496018, 1.477936, 32.831096], [1.509259, 1.477936, 40.604425], [4.23157, 1.477662, 25.323177], [4.244811, 1.477662, 33.096506], [4.258052, 1.477662, 40.869835], [4.22826, 1.477662, 0.132706], [1.48305, 4.230338, 25.057765], [1.496291, 4.230338, 32.831094], [1.509532, 4.230338, 40.604423], [4.231842, 4.230064, 25.323174], [4.245083, 4.230064, 33.096503], [4.258324, 4.230064, 40.869832], [4.228532, 4.230064, 0.132703], [0.202872, 3.7e-05, 27.226028], [0.216113, 3.7e-05, 34.999357], [0.229354, 3.7e-05, 42.772686], [2.664369, 2.854037, 27.041579], [2.67761, 2.854037, 34.814908], [2.690851, 2.854037, 42.588237], [1.38419, 1.376338, 29.209842], [1.397431, 1.376338, 36.983171], [1.410672, 1.376338, 44.7565], [4.343398, 1.376064, 28.944432], [4.356639, 1.376064, 36.717761], [4.36988, 1.376064, 44.49109], [1.384463, 4.331936, 29.209839], [1.397704, 4.331936, 36.983168], [1.410945, 4.331936, 44.756497], [4.343671, 4.331662, 28.944429], [4.356912, 4.331662, 36.717758], [4.370153, 4.331662, 44.491087], [5.511748, 5.707963, 23.154914], [5.524989, 5.707963, 30.928243], [5.53823, 5.707963, 38.701572], [5.551471, 5.707963, 46.474901], [3.063492, 2.853963, 31.112692], [3.076733, 2.853963, 38.886021], [3.089974, 2.853963, 46.65935], [5.71131, 0.0, 25.190471], [5.724551, 0.0, 32.9638], [5.737792, 0.0, 40.737129], [2.85731, 2.854, 25.190471], [2.870551, 2.854, 32.9638], [2.883792, 2.854, 40.737129], [2.854, 2.854, 0.0], [5.71793, 0.0, 29.077135], [5.731171, 0.0, 36.850464], [5.744412, 0.0, 44.623793], [2.86393, 2.854, 29.077135], [2.877171, 2.854, 36.850464], [2.890412, 2.854, 44.623793], [2.856894, 5.707924, 27.133347], [2.870135, 5.707924, 34.906676], [2.883376, 5.707924, 42.680005], [5.718346, 2.853924, 27.134259], [5.731587, 2.853924, 34.907588], [5.744828, 2.853924, 42.680917], [2.857726, 7.6e-05, 23.247595], [2.870967, 7.6e-05, 31.020924], [2.884208, 7.6e-05, 38.794253], [2.897449, 7.6e-05, 46.567582], [5.717515, 2.854076, 31.020012], [5.730756, 2.854076, 38.793341], [5.743997, 2.854076, 46.56667]]}, "structure_after_relaxing_A": {"symbols": ["O", "O", "O", "O", "O", "O", "O", "O", "O", "O", "O", "O", "O", "O", "O", "O", "O", "O", "O", "O", "O", "O", "O", "O", "O", "O", "O", "O", "O", "O", "O", "O", "O", "Zr", "Zr", "Zr", "Zr", "Zr", "Zr", "Zr", "Zr", "Zr", "Zr", "Zr", "Pb", "Pb", "Pb", "Pb", "Pb", "Pb", "Pb", "Pb", "Pb", "Pb", "Pb", "O", "O", "O", "O", "O", "O", "O", "O", "O", "O", "O", "O", "O", "O", "O", "O", "O", "O", "O", "O", "O", "O", "O", "O", "O", "O", "O", "O", "O", "O", "O", "O", "O", "O", "O", "O", "O", "O", "O", "Hf", "Hf", "Hf", "Ge", "Ge", "Ge", "Ge", "Ge", "Ge", "Ge", "Hf", "Hf", "Hf", "Sr", "Sr", "Sr", "Sr", "Sr", "Sr", "Sr", "Sr", "Sr", "Sr", "Sr", "Sr", "Sr"], "cell": [[5.708, 0.0, 0.0], [0.0, 5.708, 0.0], [0.043033, 0.0, 48.510458]], "positions": [[1.534154, 1.471953, 48.40578], [1.137531, 1.714805, 8.220663], [1.137376, 1.719285, 16.683791], [3.991531, 1.139195, 8.686346], [3.991594, 1.136336, 17.131074], [1.533787, 4.198331, 48.418296], [1.716469, 4.568805, 8.220663], [1.719793, 4.567764, 16.683072], [4.570469, 3.993195, 8.686346], [4.578977, 3.987575, 17.134383], [0.201628, -0.085354, 2.127582], [0.337123, 0.049406, 10.566881], [0.32754, 0.059895, 19.006971], [2.679826, 2.763153, 1.999835], [2.516877, 2.903406, 10.566881], [2.53834, 2.891817, 19.036257], [1.146521, 1.716424, 4.375944], [1.137531, 1.714805, 12.913099], [1.13055, 1.717971, 21.347759], [3.949886, 1.10462, 4.019502], [3.991531, 1.139195, 12.447416], [3.958248, 1.102651, 20.993291], [1.710793, 4.56471, 4.406803], [1.716469, 4.568805, 12.913099], [1.752538, 4.595541, 21.337033], [4.612758, 3.94971, 4.021714], [4.570469, 3.993195, 12.447416], [4.593973, 3.956185, 20.947475], [5.369556, 5.642644, 6.332208], [5.370877, 5.658594, 14.793633], [3.180231, 2.789707, 6.304082], [3.191123, 2.804594, 14.793633], [3.074755, 2.838269, 23.285815], [0.016152, 0.012512, 0.059854], [5.708, 0.0, 8.453505], [5.706071, -0.000791, 16.896005], [2.854, 2.854, 8.453505], [2.861307, 2.854151, 16.911675], [5.702199, 0.036418, 4.226622], [5.708, 0.0, 12.680257], [5.715408, -0.020631, 21.107102], [2.8575, 2.897004, 4.175679], [2.854, 2.854, 12.680257], [2.849982, 2.848058, 21.15763], [2.857469, 5.904262, 2.02001], [2.835691, 5.605666, 10.566881], [2.828522, 5.607834, 19.050149], [-0.033123, 3.007057, 2.025536], [0.018309, 2.751666, 10.566881], [0.037051, 2.740939, 19.014485], [2.87325, 0.146579, 6.311193], [2.872309, 0.102334, 14.793633], [5.677506, 2.99197, 6.308164], [5.689691, 2.956334, 14.793633], [5.707122, 2.8662, 23.252785], [1.501461, 1.468827, 25.048575], [1.496018, 1.477936, 32.831096], [1.510285, 1.477489, 40.614385], [4.231908, 1.484962, 25.346402], [4.244811, 1.477662, 33.096506], [4.258679, 1.474592, 40.876957], [4.188811, 1.441254, 0.161955], [1.500312, 4.243077, 25.058259], [1.496291, 4.230338, 32.831094], [1.512817, 4.229161, 40.618601], [4.211965, 4.248394, 25.354566], [4.245083, 4.230064, 33.096503], [4.261451, 4.226482, 40.880127], [4.246293, 4.171406, 0.182409], [0.209432, 0.00367, 27.234441], [0.216113, 3.7e-05, 34.999357], [0.226985, 0.002087, 42.789892], [2.650755, 2.849104, 27.038247], [2.67761, 2.854037, 34.814908], [2.698754, 2.846812, 42.610079], [1.383769, 1.377586, 29.21849], [1.397431, 1.376338, 36.983171], [1.414289, 1.369608, 44.788205], [4.34348, 1.378776, 28.945158], [4.356639, 1.376064, 36.717761], [4.374672, 1.370978, 44.528333], [1.383615, 4.333104, 29.215319], [1.397704, 4.331936, 36.983168], [1.412476, 4.327106, 44.778354], [4.342451, 4.333054, 28.942391], [4.356912, 4.331662, 36.717758], [4.373339, 4.328587, 44.518653], [5.457013, 5.686711, 23.175039], [5.52048, 5.707503, 30.92996], [5.53823, 5.707963, 38.701572], [5.562527, 5.690324, 46.513296], [3.064886, 2.855023, 31.112647], [3.076733, 2.853963, 38.886021], [3.091158, 2.855464, 46.699812], [5.70879, 0.002822, 25.199048], [5.724551, 0.0, 32.9638], [5.739429, -0.001269, 40.745672], [2.867833, 2.864585, 25.174904], [2.870551, 2.854, 32.9638], [2.886001, 2.851367, 40.748165], [2.843957, 2.863091, 0.070463], [5.717814, 0.002098, 29.08176], [5.731171, 0.0, 36.850464], [5.748179, -0.004453, 44.649448], [2.861644, 2.855909, 29.07435], [2.877171, 2.854, 36.850464], [2.893537, 2.84901, 44.658126], [2.856137, 5.713954, 27.148058], [2.870135, 5.707924, 34.906676], [2.88766, 5.703117, 42.697882], [5.716824, 2.857823, 27.138054], [5.731587, 2.853924, 34.907588], [5.746242, 2.850751, 42.69864], [2.874268, 0.047654, 23.279763], [2.870365, 0.001401, 31.02308], [2.884208, 7.6e-05, 38.794253], [2.904086, -0.0042, 46.600206], [5.716603, 2.854796, 31.020585], [5.730756, 2.854076, 38.793341], [5.745034, 2.861033, 46.60008]]}}, "run_times": ["r²SCAN relaxation of a strained layer in the DFT code, 4 runs (20 atoms): 26 to 39 s each on 16 vCPUs (AMD EPYC).", "r²SCAN bands and permittivity of a strained layer in the DFT code, 2 runs (20 atoms): 63 to 121 s each on 16 vCPUs (AMD EPYC, Intel Xeon).", "r²SCAN, HSE06, dielectric-dependent hybrid and spin–orbit levels of a strained layer in the DFT code, 2 runs (20 atoms): 204 to 275 s each on 16 vCPUs (AMD EPYC).", "r²SCAN relaxation of the superlattice (120 atoms): 556 s on 16 vCPUs (AMD EPYC)."]}